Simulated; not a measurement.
{"formula": "Ba4SbAsI2", "space_group": "P2/m", "property": "electric field gradients and quadrupole couplings", "method": {"name": "r²SCAN+rVV10", "program": "dft", "known_error": "In our tests on 74 crystals, 83 quadrupole couplings of various elements lay typically 10% from the measured ones, and within 25% four times in five, though small ones can be far off."}, "notes": ["The gradients are for atoms at rest. Vzz is the tensor's principal value of largest size. A coupling is the size of eQVzz/h, for the isotope's tabulated quadrupole moment Q (Stone, IAEA, INDC(NDS)-0833, 2021). A site's number counts its element's sites in the structure's order.", "Spin–orbit coupling is left out, which can move the gradients at and beside Sb and I. In our tests it moved some heavy elements' by next to nothing, and Bi's in Bi₂Se₃ by over half.", "The remaining notes are on the crystal's structure and ground state.", "Without spin–orbit coupling, a narrow gap in r²SCAN+rVV10 of a compound of Sb, Te, Hg or Tl can be too wide as well as too narrow."], "caution": "Some of these results are doubtful; see the notes after them.", "values": {"sites": {"Ba1": {"Vzz_1e21_V_per_m2": 3.78, "asymmetry": 0.2, "isotope": "137Ba", "quadrupole_coupling_size_MHz": 21.6, "highest_NQR_line_MHz": 10.9}, "Ba2": {"Vzz_1e21_V_per_m2": 3.53, "asymmetry": 0.15, "isotope": "137Ba", "quadrupole_coupling_size_MHz": 20.2, "highest_NQR_line_MHz": 10.1}, "Sb": {"Vzz_1e21_V_per_m2": 4.75, "asymmetry": 0.34, "isotope": "121Sb", "quadrupole_coupling_size_MHz": 62.4, "highest_NQR_line_MHz": 18.3}, "As": {"Vzz_1e21_V_per_m2": 3.02, "asymmetry": 0.39, "isotope": "75As", "quadrupole_coupling_size_MHz": 22.7, "highest_NQR_line_MHz": 11.6}, "I1": {"Vzz_1e21_V_per_m2": -3.15, "asymmetry": 0.87, "Vzz_axis": "at 56° to its shortest bond (to Ba)", "isotope": "127I", "quadrupole_coupling_size_MHz": 52.3, "highest_NQR_line_MHz": 14.1}, "I2": {"Vzz_1e21_V_per_m2": -1.94, "asymmetry": 0.89, "Vzz_axis": "at 42° to its shortest bond (to Ba)", "isotope": "127I", "quadrupole_coupling_size_MHz": 32.2, "highest_NQR_line_MHz": 8.68}}}, "structure": {"cell": {"a": 8.549, "b": 4.927, "c": 8.697, "beta": 109.12}, "sites": [["Ba", "2m", 0.2721, 0, 0.7904], ["Ba", "2n", 0.2478, 0.5, 0.2139], ["Sb", "1a", 0, 0, 0], ["As", "1e", 0.5, 0.5, 0], ["I", "1f", 0, 0.5, 0.5], ["I", "1g", 0.5, 0, 0.5]], "relaxed_in": "r²SCAN+rVV10", "starting_structure": "a calculated one from the Alexandria database"}, "ground_state": {"method": "r²SCAN+rVV10", "program": "dft", "energy_above_hull_meV_per_atom": 8, "magnetic_order": "none"}, "notes_on_the_results": {"notes": ["By Löwdin's projections, I1's p orbital along the axis of Vzz holds 1.78 electrons, and the two across it 1.79 each on average; I2's p orbital along the axis of Vzz holds 1.77 electrons, and the two across it 1.78 each on average. These counts move charge from anions to cations, so they compare only between sites with like neighbours, and to about 0.03 electron. In our tests an imbalance of under 0.2 electron followed the gradient poorly.", "Where the asymmetry is near 1, Vzz's sign and axis say little."]}, "run_times": {"this_property": ["r²SCAN+rVV10 single point with electric field gradients (8 atoms, 120 k-points): 36 s on 4 vCPUs (Intel Xeon).", "r²SCAN+rVV10 single point (8 atoms, 120 k-points): 58 s on 4 vCPUs (Intel Xeon).", "Together these used 6.3 vCPU-minutes."]}}